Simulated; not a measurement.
{"formula": "ZrCo3Ga2", "space_group": "P-3m1", "property": "magnetocrystalline anisotropy and orbital moments", "method": {"name": "r²SCAN with spin–orbit coupling, in the projected form, by second variation, summed by tetrahedra, without the spins' canting", "program": "dft", "known_error": "On 20 ferromagnetic metals in our tests, given their measured structures and orders, it had the measured easy direction for 16 and the anisotropy constant within a factor of two for 10, but another order can reverse its sign. r²SCAN has no unique form for spins that can tilt. On 60 random magnets with small cells, in the DFT code but with smearing, older PAW data and coarser k-meshes, the spin–orbit part in its multicollinear form, which we trust less, differed from the projected form's by a median of 21%, and had the other sign for 6."}, "notes": ["In the calculated order, spins are opposed in 1/3 of the Co2–Co2 pairs at 2.89 Å and in 1/3 of the Co1–Co2 pairs at 2.94 Å. An element's sites are numbered as they come in the structure. The real crystal's pattern can be another.", "The anisotropy is for 0 K, and includes the dipolar energy. We haven't tested the orbital moments against measurements.", "The remaining notes are on the crystal's structure and ground state.", "r²SCAN puts the magnetic metals Cr, Fe and Co too low in energy beside many of their compounds, so one that has been made can seem unstable, most of all where that element is among its competing phases.", "r²SCAN can give a metal moments that are too large, or that the real one lacks, and can choose the wrong order."], "caution": "The crystal's structure or ground state is in some doubt; see the notes after the results.", "values": {"anisotropy_constant_MJ_per_m3": 0.084, "anisotropy_energy_meV_per_magnetic_atom": 0.014, "easy_axis": "[0.50 1 −0.56]", "hard_axis": "[0.50 1 0.22]", "direction_is_clear_of_the_k_point_error": true, "orbital_moments_μB": {"spins along [0.50 1 −0.56]": {"Zr": -0.001, "Co1": 0.044, "Co2": 0.048, "Co3": 0.046}, "spins along a": {"Zr": -0.002, "Co1": 0.045, "Co2": 0.045, "Co3": 0.046}}}, "structure": {"cell": {"a": 4.212, "c": 10.331}, "sites": [["Zr", "2d", "1/3", "2/3", 0.1713], ["Co", "2c", 0, 0, 0.2639], ["Co", "2d", "1/3", "2/3", 0.4243], ["Co", "2d", "1/3", "2/3", 0.9161], ["Ga", "1a", 0, 0, 0], ["Ga", "1b", 0, 0, 0.5], ["Ga", "2d", "1/3", "2/3", 0.6643]], "relaxed_in": "r²SCAN", "starting_structure": "a calculated one from the Alexandria database"}, "ground_state": {"method": "r²SCAN", "program": "dft", "energy_above_hull_meV_per_atom": 36, "magnetic_order": "antiferromagnetic"}, "notes_on_the_results": {"notes": ["Spin–orbit coupling is added to the collinear state by second variation. In r²SCAN the spin moments within atomic spheres are Co1 ±1.14, Co2 ±1.02, Co3 ±1.24 μB.", "The easiest direction is [0.50 1 −0.56]. Spins along a cost 0.0138 meV per magnetic atom more, and along [0.50 1 0.22], the hardest, 0.1189. The barrier between the first two is K = 0.084 MJ/m³, to within about 0.017 from the k-points and how they are summed. The order has less symmetry than the crystal, and this is for the domain whose spins are reversed by the shortest step along [110] and kept by that along a.", "In meV per magnetic atom, the energy along a less that along [0.50 1 −0.56] is made of +0.0149 from spin–orbit coupling in second variation with smearing, −0.0011 from removing the smearing and +0.0000 from the dipolar fields between the atoms (without a sample's shape). Half the change in each element's spin–orbit energy is Zr +0.0078, Co +0.0063, Ga −0.0003. That splits what two elements cause together equally between them, and would add up to the first part if second order were exact.", "Orbital moments are means over a site's atoms, projected on orthogonalised (Löwdin) atomic orbitals, in second variation, and positive where parallel to the atom's spin.", "The dipolar part is summed over the spin density of the run without spin–orbit coupling. It leaves out each atom's field on itself, taking an atom to be all the points that lie nearest to it.", "In its projected form, r²SCAN sees the spin density only along the direction that is being tested, so a tilt of the spins away from that direction has no exchange field. Symmetry lets the spins cant when they lie along some of these directions. The projected form leaves out the energy of that canting, which can exceed the whole anisotropy, and reverse its sign.", "The finest k-mesh has 960 points. The directions' energies are summed on it by tetrahedra, which have no smearing but converge more slowly with the k-mesh. The density, the spin and orbital moments and the elements' shares have a Gaussian smearing of 0.1 eV. The PAW data and the cutoff, of 561 eV, are the defaults of the DFT code.", "The remaining notes are on the crystal's structure and ground state.", "In its magnetic order, a distortion strains the crystal by up to 2.6% and shifts atoms by up to 0.04 Å, which is averaged out in the structure that is given."]}, "run_times": {"this_property": ["r²SCAN single point (24 atoms, 120 k-points, spin-polarised): 21 s on 16 vCPUs (Intel Xeon).", "NumPy and SciPy, dipolar sum over the spin density: 5 s on 16 vCPUs (Intel Xeon).", "r²SCAN single point with force-theorem magnetic anisotropy, continued from the converged state (24 atoms, 120 k-points, 960-point k-mesh for the non-self-consistent bands, spin-polarised): 6.2 min on 16 vCPUs (Intel Xeon).", "Together these used 1.8 vCPU-hours."]}}